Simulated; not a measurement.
{"formula": "CH5N7O3", "space_group": "C2/c", "property": "electric field gradients and quadrupole couplings", "method": {"name": "r²SCAN+rVV10", "program": "dft", "known_error": "In our tests on 74 crystals, 83 quadrupole couplings of various elements lay typically 10% from the measured ones, and within 25% four times in five, though small ones can be far off."}, "notes": ["The gradients are for atoms at rest. Vzz is the tensor's principal value of largest size. A coupling is the size of eQVzz/h, for the isotope's tabulated quadrupole moment Q (Stone, IAEA, INDC(NDS)-0833, 2021). A site's number counts its element's sites in the structure's order.", "Our tests had no ²H, and no ¹⁴N in a molecule. Where water or a CH₃, NH₃ or NH₄ group turns, a measured coupling is an average, and can be far smaller.", "The remaining notes are on the crystal's structure and ground state.", "In a crystal of molecules, the gap in r²SCAN+rVV10 was typically 35 to 45% narrower than by G₀W₀ in our tests."], "caution": "Some of these results are doubtful; see the notes after them.", "values": {"sites": {"C": {"Vzz_1e21_V_per_m2": 1.29, "asymmetry": 0.73}, "H1": {"Vzz_1e21_V_per_m2": 3.1, "asymmetry": 0.17, "isotope": "2H", "quadrupole_coupling_size_MHz": 0.214, "highest_NQR_line_MHz": 0.17}, "H2": {"Vzz_1e21_V_per_m2": 3.42, "asymmetry": 0.16, "isotope": "2H", "quadrupole_coupling_size_MHz": 0.236, "highest_NQR_line_MHz": 0.186}, "H3": {"Vzz_1e21_V_per_m2": 2.26, "asymmetry": 0.2, "isotope": "2H", "quadrupole_coupling_size_MHz": 0.156, "highest_NQR_line_MHz": 0.125}, "H4": {"Vzz_1e21_V_per_m2": 3.14, "asymmetry": 0.18, "isotope": "2H", "quadrupole_coupling_size_MHz": 0.217, "highest_NQR_line_MHz": 0.173}, "H5": {"Vzz_1e21_V_per_m2": 3.36, "asymmetry": 0.18, "isotope": "2H", "quadrupole_coupling_size_MHz": 0.232, "highest_NQR_line_MHz": 0.185}, "O1": {"Vzz_1e21_V_per_m2": 21.1, "asymmetry": 0.83, "isotope": "17O", "quadrupole_coupling_size_MHz": 13.1, "highest_NQR_line_MHz": 3.55}, "O2": {"Vzz_1e21_V_per_m2": 20.9, "asymmetry": 0.98, "isotope": "17O", "quadrupole_coupling_size_MHz": 12.9, "highest_NQR_line_MHz": 3.43}, "O3": {"Vzz_1e21_V_per_m2": 21.8, "asymmetry": 0.6, "isotope": "17O", "quadrupole_coupling_size_MHz": 13.5, "highest_NQR_line_MHz": 3.82}, "N1": {"Vzz_1e21_V_per_m2": 0.47, "asymmetry": 0.27, "Vzz_axis": "towards a neighbouring O", "isotope": "14N", "quadrupole_coupling_size_MHz": 0.232, "highest_NQR_line_MHz": 0.189}, "N2": {"Vzz_1e21_V_per_m2": -8.15, "asymmetry": 0.46, "Vzz_axis": "at 89° to the line to its nearest atom, an H", "isotope": "14N", "quadrupole_coupling_size_MHz": 4.03, "highest_NQR_line_MHz": 3.49}, "N3": {"Vzz_1e21_V_per_m2": 6.73, "asymmetry": 0.98, "isotope": "14N", "quadrupole_coupling_size_MHz": 3.33, "highest_NQR_line_MHz": 3.31}, "N4": {"Vzz_1e21_V_per_m2": -10.1, "asymmetry": 0.25, "Vzz_axis": "at 88° to its shortest bond (to C)", "isotope": "14N", "quadrupole_coupling_size_MHz": 4.99, "highest_NQR_line_MHz": 4.05}, "N5": {"Vzz_1e21_V_per_m2": -12.4, "asymmetry": 0.9, "Vzz_axis": "at 62° to the line to its nearest atom, an H", "isotope": "14N", "quadrupole_coupling_size_MHz": 6.12, "highest_NQR_line_MHz": 5.98}, "N6": {"Vzz_1e21_V_per_m2": -9.12, "asymmetry": 0.61, "Vzz_axis": "at 47° to its shortest bond (to N)", "isotope": "14N", "quadrupole_coupling_size_MHz": 4.51, "highest_NQR_line_MHz": 4.07}, "N7": {"Vzz_1e21_V_per_m2": -8.82, "asymmetry": 0.68, "Vzz_axis": "at 45° to its shortest bond (to N)", "isotope": "14N", "quadrupole_coupling_size_MHz": 4.36, "highest_NQR_line_MHz": 4.01}}}, "structure": {"cell": {"a": 17.405, "b": 5.068, "c": 14.17, "beta": 110.81}, "sites": [["C", "8f", 0.1288, 0.156, 0.245], ["H", "8f", 0.0408, 0.0519, 0.6336], ["H", "8f", 0.0712, 0.1768, 0.7565], ["H", "8f", 0.1294, 0.4164, 0.1232], ["H", "8f", 0.159, 0.1238, 0.4665], ["H", "8f", 0.2396, 0.0352, 0.9577], ["O", "8f", 0.0368, 0.2264, 0.9806], ["O", "8f", 0.0483, 0.4642, 0.8586], ["O", "8f", 0.13, 0.4696, 0.5134], ["N", "8f", 0.0707, 0.4057, 0.9491], ["N", "8f", 0.0759, 0.035, 0.7084], ["N", "8f", 0.1463, 0.367, 0.1996], ["N", "8f", 0.1792, 0.1813, 0.342], ["N", "8f", 0.18, 0.0167, 0.4194], ["N", "8f", 0.206, 0.5121, 0.2676], ["N", "8f", 0.2252, 0.4048, 0.3534]], "relaxed_in": "r²SCAN+rVV10", "starting_structure": "a measured one from the Crystallography Open Database"}, "ground_state": {"method": "r²SCAN+rVV10", "program": "dft", "energy_above_hull_meV_per_atom": 483, "magnetic_order": "none"}, "notes_on_the_results": {"notes": ["By Löwdin's projections, N4's p orbital along the axis of Vzz holds 1.52 electrons, and the two across it 1.09 each on average; N5's p orbital along the axis of Vzz holds 1.79 electrons, and the two across it 1.16 each on average; N6's p orbital along the axis of Vzz holds 1.47 electrons, and the two across it 1.05 each on average. These counts move charge from anions to cations, so they compare only between sites with like neighbours, and to about 0.03 electron. In our tests such counts followed large changes of a gradient, but not always those of about 10%.", "Where the asymmetry is near 1, Vzz's sign and axis say little.", "The remaining notes are on the crystal's structure and ground state.", "Its volume ends 7% smaller than in the measured structure from which it began. The calculation leaves out thermal and zero-point expansion."]}, "run_times": {"this_property": ["r²SCAN+rVV10 single point with electric field gradients (64 atoms, 80 k-points): 25 s on 16 vCPUs (AMD EPYC).", "r²SCAN+rVV10 single point (64 atoms, 80 k-points): 22 s on 16 vCPUs (AMD EPYC).", "Together these used 13 vCPU-minutes."]}}